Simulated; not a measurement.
{"formula": "HfCrCo", "space_group": "Imma", "property": "Bader charges", "method": {"name": "r²SCAN, with Bader's analysis of the density", "program": "our DFT code", "known_error": "In our tests on over 100 crystals, our DFT code's and VASP's mean charges of an element differed by 0.01 e in the median, and by about 0.3 e at most, in perchlorates, where our DFT code's match a calculation with all the electrons."}, "notes": ["A Bader charge is not an oxidation state: in a salt it's usually smaller, and in an alloy it also counts how the atoms share the space.", "Our own script averages the atoms' charges, and gives any maximum of the density on a bond between two like atoms of a non-metal or metalloid to those atoms.", "Electrons between the atoms, as in an electride, count as an atom's unless the density has a maximum there.", "The values leave out spin–orbit coupling.", "The remaining notes are on the crystal's structure and ground state.", "r²SCAN puts the magnetic metals Cr, Fe and Co too low in energy beside many of their compounds, so one that has been made can seem unstable, most of all where that element is among its competing phases.", "r²SCAN can give a metal moments that are too large, or that the real one lacks, and can choose the wrong order."], "values": {"mean_charges_e": {"Hf": 1.31, "Cr": -0.13, "Co": -1.18}, "mean_basin_volumes_Å3": {"Hf": 14.3, "Cr": 13.4, "Co": 15.6}}, "structure": {"cell": {"a": 4.747, "b": 5.088, "c": 7.168}, "sites": [["Hf", "4e", 0, 0.25, 0.6226], ["Cr", "4c", 0.25, 0.25, 0.25], ["Co", "4a", 0, 0, 0]], "relaxed_in": "r²SCAN", "starting_structure": "a calculated one from the Alexandria database"}, "ground_state": {"method": "r²SCAN", "program": "our DFT code", "energy_above_hull_meV_per_atom": 169, "magnetic_order": "antiferromagnetic"}, "run_times": {"this_property": ["Our DFT code, r²SCAN single point with Bader charges (6 atoms, 1,056 k-points, spin-polarised): 77 s on 16 vCPUs (Intel Xeon)."]}}